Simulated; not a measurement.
{"material": "amorphous Si₆₉P₁₇Ca₁₄ oxide", "nominal_atomic_percent": {"Ca": 4.75, "O": 66.04, "P": 5.77, "Si": 23.43}, "how_its_cells_were_made": "The learned potential PET-MAD-S 1.6 cooled 6 melts of about 102 atoms (starting temperature 4200 to 4500 K) at 92 to 99 K/ps, with its pressure corrected to DFT's, to 45% of their starting temperature, and then to 300 K in a few ps. VASP, in r²SCAN+rVV10 without spin, then relaxed each glass's atoms and volume at 0 K. Springs kept the hot anions from pairing. So fast a quench leaves more disorder than a real glass has, and the composition may really crystallise or unmix.", "cell": "Number 4 of 6. One cell's values scatter about the glass's.", "atoms_in_the_cell": {"Ca": 5, "O": 68, "P": 6, "Si": 24}, "structure": {"method": "A learned potential's quench, last relaxed in r²SCAN+rVV10 by our DFT code.", "cubic_cell_side_angstrom": 11.296, "positions_angstrom": {"Ca": [[7.14, 4.98, 1.82], [7.31, 7.05, 10.42], [9.72, 1.68, 9.45], [10.79, 5.32, 11.28], [7.65, 9.0, 3.19]], "O": [[1.94, 2.24, 6.14], [0.59, 7.95, 1.38], [5.32, 4.17, 8.91], [0.84, 9.26, 8.52], [8.79, 11.08, 6.06], [10.61, 10.0, 0.82], [5.38, 7.62, 9.71], [9.53, 8.31, 2.25], [2.3, 6.22, 5.28], [8.31, 3.29, 8.84], [3.19, 9.31, 7.53], [4.12, 3.16, 11.02], [6.31, 0.87, 1.57], [8.07, 2.56, 2.18], [9.96, 3.04, 3.72], [3.34, 2.38, 2.09], [2.12, 6.47, 2.73], [3.6, 5.65, 10.28], [10.78, 3.02, 10.92], [5.2, 3.9, 2.9], [0.78, 4.87, 6.9], [10.21, 5.02, 8.74], [4.53, 2.74, 6.8], [1.33, 0.43, 7.74], [7.85, 5.71, 8.31], [8.03, 1.78, 4.58], [1.78, 1.87, 0.18], [0.18, 9.97, 6.04], [10.18, 10.86, 8.22], [7.75, 4.23, 4.0], [9.48, 8.62, 4.95], [2.76, 8.14, 9.94], [0.33, 5.01, 4.01], [6.81, 10.64, 4.38], [8.64, 5.16, 10.6], [8.7, 11.26, 2.2], [11.05, 2.34, 7.53], [8.72, 8.77, 7.45], [5.61, 10.13, 7.18], [5.66, 9.72, 0.86], [7.59, 10.96, 8.42], [6.85, 7.42, 1.37], [3.59, 5.1, 7.15], [8.44, 1.16, 11.16], [3.69, 0.32, 6.21], [5.18, 8.39, 3.02], [9.98, 7.68, 11.11], [4.02, 2.15, 4.38], [11.03, 1.13, 1.61], [2.83, 4.15, 3.75], [10.36, 6.82, 6.75], [2.08, 2.69, 8.62], [7.83, 6.79, 5.91], [0.58, 3.57, 1.89], [6.24, 4.7, 6.51], [6.0, 5.09, 11.25], [4.02, 0.54, 0.37], [9.17, 4.58, 6.41], [5.37, 0.82, 8.84], [4.14, 7.52, 0.75], [4.39, 10.91, 2.83], [6.6, 1.0, 6.57], [0.59, 8.22, 4.05], [10.8, 10.54, 3.51], [9.76, 5.12, 2.0], [2.64, 9.08, 2.79], [4.02, 9.35, 5.09], [1.91, 7.02, 7.76]], "P": [[6.19, 0.16, 7.85], [10.4, 8.44, 1.04], [1.23, 2.05, 7.6], [8.41, 2.95, 3.67], [8.69, 4.67, 9.18], [3.95, 3.2, 3.24]], "Si": [[9.12, 7.73, 6.26], [4.78, 4.51, 10.41], [1.5, 7.96, 2.74], [0.37, 2.38, 0.77], [4.03, 7.23, 10.42], [0.36, 10.47, 7.58], [2.22, 8.43, 8.46], [4.91, 4.18, 7.38], [2.17, 5.76, 6.83], [10.75, 4.25, 2.88], [8.81, 10.38, 7.51], [1.89, 5.44, 3.95], [5.08, 11.16, 1.37], [3.53, 1.88, 5.93], [10.92, 9.38, 4.62], [7.7, 5.32, 6.65], [10.31, 11.07, 2.04], [7.88, 1.12, 1.31], [5.44, 8.17, 1.4], [3.35, 2.01, 0.48], [4.05, 9.48, 3.49], [10.53, 5.22, 7.11], [7.48, 0.41, 5.29], [4.11, 10.1, 6.51]]}}, "density": {"method": "The volume that VASP's r²SCAN+rVV10 gave after the learned potential's quench.", "known_error": "It was 4% from the measured density (root mean square) in 45 oxide glasses and dense films.", "g_per_cm3": 2.48}, "thermal_conductivity": {"method": "Calculated by the harmonic theory of Allen and Feldman, in r²SCAN+rVV10 without spin, by our plane-wave PAW DFT code. That relaxed the cell's atoms again at its volume, to 0.003 eV/Å, and found its force constants by perturbation theory, at 500 eV and Γ. They were interpolated to 4×4×4 wavevectors, with the long-ranged forces of the Born charges. A mode's diffusivity sums its couplings to the others by the heat flux, and we gave that sum's delta function a Gaussian's standard deviation of 1.4 meV, which is four spacings of the lower half of the modes. The modes have Bose–Einstein statistics, and the structure is frozen at every temperature. Anharmonicity, the long free paths of sound waves, any electrons' heat and a film's interfaces are left out.", "known_error": "It usually reads low, and it failed its check on films. For about 55 bulk oxide glasses at room temperature, it gave a median 0.8 of the measured value, and 0.65 to 1.1 for eight in ten. About a quarter of those were measured as diffusivities, which we multiplied by our own heat capacities. For 19 oxide and nitride films the median was 0.8 too, but that range was 0.5 to 1.6, and it predicted the changes between one laboratory's films no better than assuming none. In–Zn and In–Ga–Zn oxides read 0.45 to 0.75, and no oxide of Hf or Zr could be checked. Other temperatures are nearly unchecked, and the cold values can be much lower still, as Si₃N₄'s was at 100 K.", "at_300_k_w_per_m_k": 0.746, "along_x_y_and_z_at_300_k_w_per_m_k": [0.838, 0.798, 0.604], "by_temperature_w_per_m_k": {"100 K": 0.388, "150 K": 0.526, "200 K": 0.622, "250 K": 0.693, "300 K": 0.746, "400 K": 0.822, "500 K": 0.871, "600 K": 0.904}}, "dielectric_response": {"method": "Perturbation theory in r²SCAN+rVV10 by our DFT code, on a shifted 2×2×2 mesh, with the ions' part from the harmonic modes at Γ. One soft mode can dominate that part in a cell.", "known_error": "These weren't themselves checked against measurements. In 356 oxide cells both constants were a median 2% above those of a method in VASP, whose static constant erred by about 25% against measured oxides. That one was 1.6 to 1.8 times too high for five of nine films with much La or Zr, and only 0.4 to 0.6 of the four highest measured constants, those of Nb₂O₅, SrTa₂O₆, LaLuO₃ and a bismuth borate.", "electronic_dielectric_constant": 2.33, "static_dielectric_constant": 5.27, "mean_born_charges_e": {"Ca": 2.35, "O": -1.61, "P": 3.33, "Si": 3.24}}, "run_times": ["r²SCAN+rVV10 relaxation, perturbation theory with a field and Allen–Feldman sums in our DFT code (103 atoms): 501 s on 16 vCPUs (AMD EPYC)."]}